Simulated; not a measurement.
{"formula": "Tm2YbSe4", "space_group": "Pnma", "property": "band gap", "method": {"name": "HSE06, without phonons or spin–orbit coupling", "program": "our DFT code", "known_error": "In our tests on two compounds of divalent ytterbium, HSE06's gap without spin–orbit coupling was 0.3 and 0.85 eV narrower than the measured one."}, "notes": ["Real 4f levels can lie within the gap, and absorb light below it.", "The gap with spin–orbit coupling isn't calculated, since our PAW files with 4f electrons in the core are only scalar-relativistic.", "Spin–orbit coupling, which is left out, may narrow this gap.", "The remaining notes are on the crystal's structure and ground state.", "Tm is calculated as trivalent, with its 4f electrons held in the core, so their moment and levels are left out. Its PAW file is pslibrary's, regenerated with an added f projector that was set by agreement with VASP.", "r²SCAN binds trivalent Yb too weakly, by about 0.6 eV for each Yb atom beyond its usual error, and divalent YbCl₂ by 0.4, in our tests against measurement."], "caution": "The crystal's structure or ground state is in some doubt; see the notes after the results.", "structure": {"cell": {"a": 13.216, "b": 3.961, "c": 13.452}, "sites": [["Tm", "4c", 0.1075, 0.25, 0.0793], ["Tm", "4c", 0.1481, 0.25, 0.6994], ["Yb", "4c", 0.3689, 0.25, 0.9144], ["Se", "4c", 0.0345, 0.25, 0.8789], ["Se", "4c", 0.2144, 0.25, 0.262], ["Se", "4c", 0.2563, 0.25, 0.5205], ["Se", "4c", 0.4709, 0.25, 0.1144]], "relaxed_in": "r²SCAN+rVV10", "starting_structure": "a calculated one from the Materials Project"}, "values": {"band_gap_eV": 1.04, "gap_type": "direct", "valence_top_at": "Γ", "conduction_bottom_at": "Γ", "least_direct_gap_eV": 1.04, "band_gap_with_spin_orbit_eV": null}, "ground_state": {"method": "r²SCAN+rVV10", "program": "our DFT code", "energy_above_hull_meV_per_atom": 0, "band_gap_eV": 0.0, "magnetic_order_without_the_4f_moments_of_Tm": "none"}, "notes_on_the_results": {"notes": ["The structure was relaxed as a metal's, since r²SCAN+rVV10 leaves it no gap.", "The remaining notes are on the crystal's structure and ground state.", "r²SCAN puts ytterbium's filled 4f states too high, which often closes a gap. In that functional the crystal's electrons nearly fill whole bands, so the real one may well be a semiconductor."]}, "run_times": {"this_property": ["Our DFT code, HSE06 single point with band energies (28 atoms, 12 k-points, bands at 5 k-points): 7.7 min on 32 vCPUs (AMD EPYC)."]}}